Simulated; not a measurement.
{"title": "HF breaking the Si–Ge back bond of (*Ge)₂SiF₂, on Si(100)-(2×1), with one F on each dimer atom (after 1 F₂)", "sort": "cleavage of a back bond", "process": "chemical etching, by neutral molecules or atoms in a vacuum, with no ions, light or solvent", "equation": "(*Ge)₂SiF₂ + HF(g) → (*Ge)SiF₃ + *GeH", "notation": "A star marks an atom that is bound to the rest of the solid, a dot a dangling bond, and (g) one molecule or atom in the gas.", "surface": "Si(100)-(2×1), with one F on each dimer atom. Ge took the place of two of the Si atoms that bind the reacting atom to the solid. The surface had already been through (*Ge)₂(*SiF)SiF + F₂(g) → (*Ge)₂SiF₂ + *SiF₂. Each earlier step gave the lowest such product that a search found, whatever its barrier.", "molecules": ["HF, hydrogen fluoride"], "series": [{"series": "A molecule breaks one of a surface atom's bonds (the proton's relay: none; the surface: Si(100)-(2×1), with one F on each dimer atom; the site: 1; the bond: to *Ge (a back bond); the atom's end groups: F₂; the atom's bonds to the solid: 2; the earlier steps: 1 × F₂; the atom's replaced neighbours: 2 Ge)", "what_changes": "the etchant", "here": "HF"}, {"series": "A molecule breaks one of a surface atom's bonds (the etchant: HF; the proton's relay: none; the surface: Si(100)-(2×1), with one F on each dimer atom; the site: 1; the atom's end groups: F₂; the atom's bonds to the solid: 2; the earlier steps: 1 × F₂; the kind of bond: one to the solid)", "what_changes": "the atom's replaced neighbours, and where an atom has unlike bonds the one that breaks", "here": "2 Ge, bond to *Ge (a back bond)"}, {"series": "A molecule breaks one of a surface atom's bonds (the etchant: HF; the proton's relay: none; the surface: Si(100)-(2×1), with one F on each dimer atom; the site: 1; the atom's end groups at first: F; the atom's replaced neighbours: 2 Ge; the kind of bond: one to the solid; the earlier steps' gas: F₂)", "what_changes": "the number of earlier steps on that atom, and where an atom has unlike bonds the one that breaks", "here": "1, (*Ge)₂SiF₂, bond to *Ge (a back bond)"}, {"series": "A molecule breaks one of a surface atom's bonds (the etchant: HX; the proton's relay: none; the surface: Si(100)-(2×1), with one X on each dimer atom; the site: 1; the bond: to *Ge (a back bond); the atom's end groups: X₂; the atom's bonds to the solid: 2; the earlier steps: 1 × X₂; the atom's replaced neighbours: 2 Ge)", "what_changes": "the halogen X", "here": "F"}], "method": {"slab": "The slab was cut from the bulk crystal, with 7 atomic layers and an H-capped back. The lowest 2 layers and their H are held. For this record DFT relaxed all but the 32 held atoms of the slab's 82 (Ge₂Si₅₄H₁₆F₁₀), in a periodic cell of 10.87 by 10.87 Å at 90° (1.18 nm²) that is 25 Å high.", "dft": "Plane-wave PAW DFT, with a cutoff of 570 eV (around which the plane waves fade out), a 2×2 mesh of k-points shifted from Γ by 0.5 and 0.5 of a step, Gaussian smearing of 0.01 eV and a dipole correction. Each gas is one molecule in a box, at the same cutoff. Structures were converged on r²SCAN+rVV10's own forces, to 0.03 eV/Å unless a doubt says otherwise, by our optimiser, in which a learned potential only chooses the next point. Each energy is then a single point with a search for lower electronic states, magnetic ones included. The values in HSE06-D3(BJ), rev-vdW-DF2, RPBE and ωB97M-V are such single points on r²SCAN+rVV10's structures, and not those methods' own minima or saddles. RPBE has no dispersion term, so can put a state that dispersion binds, as it does a large adsorbed molecule, far too high. The values on a finer k-mesh are single points on the same structures.", "search": "Paths were searched with the potential PET-MAD (PET-MAD-S 1.6, learned from r²SCAN without spin), with D3(BJ) added. From 2 choices of reacting atoms it relaxed 98 poses with the bonds half made, tried to climb from 4 of them to saddles, and drove the bonds from 10 other starts, and found 13 paths, repeats included. 3 of the lowest paths were then tried in DFT. The record gives one that runs downhill from the gas if there is one, and otherwise the lowest, preferring those without side reactions. Each saddle has a negative curvature in DFT, and was followed down on both sides. A lower path, or another reaction altogether, may exist. Any barrier between the gas and the path's start wasn't searched for in DFT. Beside those counts, a second search from 24 new starts, with another learned potential, offered DFT one further path. The lowest product was also sought by a second search, from new starts.", "clusters": "A value “on a cluster” is the slab's in ωB97M-V, plus the named method's less ωB97M-V's on H13F3Ge2Si4, which is cut from each structure around the reacting atoms, with H on its 12 cut bonds. A gas is its own cluster. Those runs are the DFT code's, all-electron and scalar-relativistic, with the functionals in x2c-TZVPPall with added diffuse functions, and with no counterpoise correction. CCSD(T) is on restricted Hartree–Fock orbitals, with a frozen core and frozen natural orbitals, in x2c-TZVPPall, and MP2 adds the step to x2c-QZVPPall with diffuse functions, without extrapolating. Whatever the cluster leaves out, such as most of a molecule's binding by dispersion, stays the hybrid's. As a test of the cut, the change from r²SCAN+rVV10 to ωB97M-V in the barrier differs by 0.02 eV between cluster and slab, or 2% of that value.", "zero_point_terms": "They are harmonic, from the vibrations of 10 atoms at and around the reacting bonds, with all the others held.", "warnings": "The optimiser's points go through the program's interface for dynamics, which can warn of a trajectory's energy whenever the search jumps to an unrelated structure. A real change of electronic state at a given structure shows against its single point, and is then listed as a doubt."}, "known_errors": ["Where 17 saddles from the same search were set against experiments, mostly for small molecules on silicon and metals, r²SCAN+rVV10's energy from the gas was off by 0.38 eV on average (70% of their mean size), and too low in 16. Against seven measured activation energies of eliminations from silanes, halodisilanes and germanes in the gas, r²SCAN+rVV10 with zero-point terms was off by 0.18 eV on average (8%), and missed our mark on the changes between like reactions (0.28 eV off, or about 100% of their mean size). On those molecules ωB97M-V (7%) and CCSD(T) (5%) met our marks. The highest step of one atom's removal didn't predict the measured activation energies of eight whole etches of Si and SiO₂, and missed our mark. Three of those, all by halogens or their atoms, had a stage for which no path to a stable product was found, and the other five were off by 0.8 eV on average (about 80%).", "In a random 44 steps with a whole barrier, a harder search from another seed moved that by a mean 0.04 eV (3%), and lowered no highest saddle by over 0.05 eV, but in two it found only a barrier 0.3 or 0.5 eV (5 or 48%) higher. Of eight with a partial or stray path, it lowered one by 1.05 eV (75% of those barriers' mean). Of 11 with no barrier, it gave a saddle in one. ", "Energies are electronic ones, extrapolated to no smearing, with no zero-point, thermal or entropy terms and no spin–orbit coupling. They hold for this slab and coverage, and the slab's size wasn't varied for this case.", "A surface that earlier steps prepared may not be in its lowest form. "], "reacting_bonds": {"mechanism_searched": "The reacting Si atom gains F, and the Ge atom from which it parts gains H.", "site_and_mechanism": "directly", "bonds_to_form": ["Si49–F83", "Ge41–H84"], "bonds_to_break": ["F83–H84", "Si49–Ge41"]}, "outcome": "One saddle was found on the path.", "values": [{"quantity": "barrier", "definition": "The energy of the saddle less that of the path's start.", "eV": {"r²SCAN+rVV10": 1.31, "CCSD(T) on a cluster": 1.66, "HSE06-D3(BJ)": 1.45, "rev-vdW-DF2": 1.27, "RPBE": 1.3, "ωB97M-V": 1.56, "r²SCAN+rVV10 on a finer k-mesh": 1.3}, "agreement": "The slab's 4 methods with dispersion span 0.29 eV, or 22% of r²SCAN+rVV10's value.", "zero_point_term_to_add_eV": {"r²SCAN+rVV10": -0.12}}, {"quantity": "saddle's energy from the gas", "definition": "The energy of the saddle less that of the reactants apart. It's negative where the saddle lies below the gas's level.", "eV": {"r²SCAN+rVV10": 0.94, "CCSD(T) on a cluster": 1.35, "HSE06-D3(BJ)": 1.2, "rev-vdW-DF2": 1.0, "RPBE": 1.37, "ωB97M-V": 1.22, "r²SCAN+rVV10 on a finer k-mesh": 0.93}, "agreement": "The slab's 4 methods with dispersion agree on the sign, and span 0.28 eV, or 30% of r²SCAN+rVV10's value. RPBE, without dispersion, has the same sign as r²SCAN+rVV10.", "zero_point_term_to_add_eV": {"r²SCAN+rVV10": -0.05}}, {"quantity": "reverse barrier", "definition": "The energy of the saddle less that of the path's end.", "eV": {"r²SCAN+rVV10": 2.09, "CCSD(T) on a cluster": 2.45, "HSE06-D3(BJ)": 2.11, "rev-vdW-DF2": 1.96, "RPBE": 1.97, "ωB97M-V": 2.35, "r²SCAN+rVV10 on a finer k-mesh": 2.09}, "agreement": "The slab's 4 methods with dispersion span 0.39 eV, or 19% of r²SCAN+rVV10's value.", "zero_point_term_to_add_eV": {"r²SCAN+rVV10": -0.08}}, {"quantity": "largest rise", "definition": "Each method's own largest rise from one state to a later one, between the reactants and the products, among the states that it calculated. In r²SCAN+rVV10 it's from the path's start to the saddle.", "eV": {"r²SCAN+rVV10": 1.31, "CCSD(T) on a cluster": 1.66, "HSE06-D3(BJ)": 1.45, "rev-vdW-DF2": 1.27, "RPBE": 1.37, "ωB97M-V": 1.56, "r²SCAN+rVV10 on a finer k-mesh": 1.3}, "agreement": "The slab's 4 methods with dispersion span 0.29 eV, or 22% of r²SCAN+rVV10's value.", "zero_point_term_to_add_eV": {"r²SCAN+rVV10": -0.12}}, {"quantity": "adsorption energy", "definition": "The energy of the path's start less that of the reactants apart. It's negative where the gas binds, before it reacts. Only places near the reacting sites were searched.", "eV": {"r²SCAN+rVV10": -0.37, "CCSD(T) on a cluster": -0.3, "HSE06-D3(BJ)": -0.25, "rev-vdW-DF2": -0.28, "RPBE": 0.07, "ωB97M-V": -0.35, "r²SCAN+rVV10 on a finer k-mesh": -0.37}, "agreement": "The slab's 4 methods with dispersion agree on the sign, and span 0.12 eV, or 32% of r²SCAN+rVV10's value. RPBE, without dispersion, has the opposite sign to r²SCAN+rVV10.", "zero_point_term_to_add_eV": {"r²SCAN+rVV10": 0.07}}, {"quantity": "reaction energy", "definition": "The energy of the path's end less that of the reactants apart. It's negative where the step releases energy. The product is the minimum in which this path ends, and may not be the lowest.", "eV": {"r²SCAN+rVV10": -1.16, "CCSD(T) on a cluster": -1.1, "HSE06-D3(BJ)": -0.91, "rev-vdW-DF2": -0.97, "RPBE": -0.61, "ωB97M-V": -1.14, "r²SCAN+rVV10 on a finer k-mesh": -1.16}, "agreement": "The slab's 4 methods with dispersion agree on the sign, and span 0.25 eV, or 22% of r²SCAN+rVV10's value. RPBE, without dispersion, has the same sign as r²SCAN+rVV10.", "zero_point_term_to_add_eV": {"r²SCAN+rVV10": 0.03}}], "rate_constants": {"about": "log₁₀ of rates in s⁻¹ over one saddle at one site, by harmonic transition-state theory. Each takes its method's energies, and r²SCAN+rVV10's quantum vibrations of the atoms that the zero-point terms cover, with those under 50 cm⁻¹ raised to that. The spread is that of the methods with dispersion. It isn't the whole error, since tunnelling, other paths, anharmonic motion and the other atoms' entropy are left out. None is given where a barrier is too low for the theory, or from a molecule that the method binds by under 3kT. They haven't been checked against measurements, and aren't rates of growth or etching.", "tables": [{"of": "From the gas over the saddle. It's for a free site and an ideal gas at 1 Torr, and holds while adsorbed molecules mostly desorb again. None is given where they would mostly fill the site.", "rates": [{"celsius": 25, "log10_per_second": {"r²SCAN+rVV10": -12.0, "CCSD(T) on a cluster": -19.0, "HSE06-D3(BJ)": -16.4, "rev-vdW-DF2": -13.0, "RPBE": -19.3, "ωB97M-V": -16.7}, "spread_in_decades": 7.0}, {"celsius": 250, "log10_per_second": {"r²SCAN+rVV10": -5.7, "CCSD(T) on a cluster": -9.7, "HSE06-D3(BJ)": -8.2, "rev-vdW-DF2": -6.3, "RPBE": -9.9, "ωB97M-V": -8.4}, "spread_in_decades": 4.0}, {"celsius": 600, "log10_per_second": {"r²SCAN+rVV10": -2.3, "CCSD(T) on a cluster": -4.7, "HSE06-D3(BJ)": -3.8, "rev-vdW-DF2": -2.6, "RPBE": -4.8, "ωB97M-V": -3.9}, "spread_in_decades": 2.4}]}, {"of": "From the path's start over the saddle. The molecule can desorb instead, so this doesn't rank gases by how readily they react.", "rates": [{"celsius": 25, "log10_per_second": {"r²SCAN+rVV10": -7.9, "CCSD(T) on a cluster": -13.9, "HSE06-D3(BJ)": -10.4, "rev-vdW-DF2": -7.4, "RPBE": null, "ωB97M-V": -12.3}, "spread_in_decades": 6.5}, {"celsius": 250, "log10_per_second": {"r²SCAN+rVV10": 0.7, "CCSD(T) on a cluster": -2.7, "HSE06-D3(BJ)": -0.7, "rev-vdW-DF2": 1.0, "RPBE": null, "ωB97M-V": -1.8}, "spread_in_decades": 3.7}, {"celsius": 600, "log10_per_second": {"r²SCAN+rVV10": 5.2, "CCSD(T) on a cluster": 3.2, "HSE06-D3(BJ)": null, "rev-vdW-DF2": null, "RPBE": null, "ωB97M-V": 3.7}}]}, {"of": "Backwards from the path's end over the saddle.", "rates": [{"celsius": 25, "log10_per_second": {"r²SCAN+rVV10": -21.7, "CCSD(T) on a cluster": -27.8, "HSE06-D3(BJ)": -21.9, "rev-vdW-DF2": -19.5, "RPBE": -19.6, "ωB97M-V": -26.1}, "spread_in_decades": 8.3}, {"celsius": 250, "log10_per_second": {"r²SCAN+rVV10": -6.9, "CCSD(T) on a cluster": -10.3, "HSE06-D3(BJ)": -7.0, "rev-vdW-DF2": -5.6, "RPBE": -5.7, "ωB97M-V": -9.4}, "spread_in_decades": 4.7}, {"celsius": 600, "log10_per_second": {"r²SCAN+rVV10": 1.1, "CCSD(T) on a cluster": -1.0, "HSE06-D3(BJ)": 1.0, "rev-vdW-DF2": 1.8, "RPBE": 1.7, "ωB97M-V": -0.5}, "spread_in_decades": 2.8}]}]}, "notes": ["A separate search over sites and conformers found no product of this equation alone that lies more than 0.05 eV below this path's."], "states": {"about": "All of these are r²SCAN+rVV10's, unless a key names another method. An atom's number is its place in the cell, and a bonded neighbour is any atom within about 1.3 times the sum of the covalent radii, which at a saddle can be a mere contact. Energies count from the surface before the step, with any arriving gas far away. An imaginary wavenumber is from DFT's curvature along a direction that the optimiser's model gave, so its size is a lower limit. Stiff vibrations are the harmonic ones above 1300 cm⁻¹, of the atoms around the reacting bonds alone. Bader's charges are left out where their basins were doubtful, and on a slab with covalent bonds between like atoms, where their signs can mislead. Löwdin's are on another scale, and are too positive by the electrons that their orbitals miss, as their mean shows. A slab's gap and edges are those of the whole thin slab at its k-points, surface states and underside included, so they aren't the material's own. Those points omit Γ, so they can overstate even the slab's gap, and serve only to compare states. Where a molecule has no bound empty level, its LUMO is a state of its box. The dipole is the whole cell's, and is positive where its positive end is on top.", "in_order": [{"state": "the surface before the step", "is": "a minimum", "lengths_Å": {"Si49–Ge41": 2.37}, "bonded_neighbours_Å": {"Ge41": "Si49 2.37, Si50 2.39, Si37 2.39, Si34 2.41", "Si49": "F81 1.58, F73 1.60, Ge48 2.37, Ge41 2.37"}, "loewdin_charges_e": {"Ge41": -0.21, "Si49": 1.3, "mean of all atoms": 0.04}, "gap_eV": {"r²SCAN+rVV10": 1.45, "HSE06-D3(BJ)": 1.9}, "band_edges_from_the_vacuum_eV": {"r²SCAN+rVV10": {"highest_filled": -6.67, "lowest_empty": -5.22}, "HSE06-D3(BJ)": {"highest_filled": -7.05, "lowest_empty": -5.15}}, "dipole_e_Å": -1.0}, {"state": "the arriving gas", "is": "a molecule of HF", "lengths_Å": {"F83–H84": 0.92}, "stiff_vibrations_per_cm": [4095], "bonded_neighbours_Å": {"F83": "H84 0.92", "H84": "F83 0.92"}, "loewdin_charges_e": {"F83": -0.46, "H84": 0.53, "mean of all atoms": 0.04}, "homo_lumo_gap_eV": {"r²SCAN+rVV10": 9.73, "HSE06-D3(BJ)": 10.74}}, {"state": "the path's start", "is": "a minimum", "energy_eV": -0.37, "lengths_Å": {"Si49–F83": 3.04, "Ge41–H84": 3.38, "F83–H84": 0.93, "Si49–Ge41": 2.38}, "stiff_vibrations_per_cm": [3866], "bonded_neighbours_Å": {"Ge41": "Si49 2.38, Si50 2.38, Si37 2.40, Si34 2.41", "Si49": "F81 1.58, F73 1.60, Ge48 2.37, Ge41 2.38", "F83": "H84 0.93", "H84": "F83 0.93"}, "loewdin_charges_e": {"Ge41": -0.19, "Si49": 1.3, "F83": -0.45, "H84": 0.51, "mean of all atoms": 0.04}, "gap_eV": {"r²SCAN+rVV10": 1.45, "HSE06-D3(BJ)": 1.9}, "dipole_e_Å": -0.88}, {"state": "the saddle", "is": "a saddle", "energy_eV": 0.94, "lengths_Å": {"Si49–F83": 1.8, "Ge41–H84": 1.88, "F83–H84": 1.1, "Si49–Ge41": 2.85}, "angles_deg": {"H84–F83–Si49": 86, "Ge41–Si49–F83": 74, "F83–H84–Ge41": 154, "Si49–Ge41–H84": 46}, "imaginary_wavenumber_per_cm": 608, "stiff_vibrations_per_cm": [1545], "bonded_neighbours_Å": {"Ge41": "H84 1.88, Si37 2.39, Si34 2.40, Si50 2.42, Si49 2.85", "Si49": "F81 1.59, F73 1.59, F83 1.80, Ge48 2.40, Ge41 2.85", "F83": "H84 1.10, Si49 1.80", "H84": "F83 1.10, Ge41 1.88"}, "loewdin_charges_e": {"Ge41": -0.3, "Si49": 1.5, "F83": -0.34, "H84": 0.34, "mean of all atoms": 0.04}, "gap_eV": {"r²SCAN+rVV10": 1.22, "HSE06-D3(BJ)": 1.63}, "dipole_e_Å": -0.97}, {"state": "the path's end", "is": "a minimum", "energy_eV": -1.16, "lengths_Å": {"Si49–F83": 1.59, "Ge41–H84": 1.53, "F83–H84": 2.39, "Si49–Ge41": 3.75}, "stiff_vibrations_per_cm": [2069], "bonded_neighbours_Å": {"Ge41": "H84 1.53, Si50 2.36, Si37 2.37, Si34 2.39", "Si49": "F81 1.57, F73 1.58, F83 1.59, Ge48 2.37", "F83": "Si49 1.59", "H84": "Ge41 1.53"}, "loewdin_charges_e": {"Ge41": 0.0, "Si49": 1.71, "F83": -0.47, "H84": -0.05, "mean of all atoms": 0.04}, "gap_eV": {"r²SCAN+rVV10": 1.56, "HSE06-D3(BJ)": 2.01}, "dipole_e_Å": -1.01}]}, "structures": {"about": "Positions in Å of the reacting groups and the atoms that hold them, with the vacuum along +z. The minima and saddles are r²SCAN+rVV10's. The slab is periodic in its plane, so two bonded atoms may be printed a cell apart.", "the path's start": "Si34 2.71 8.19 12.45; Si37 5.40 5.40 12.30; Ge41 4.13 6.78 13.79; Ge48 1.38 4.00 13.76; Si49 2.51 5.62 15.08; Si50 6.02 7.67 14.95; F73 1.29 6.63 15.33; F81 2.97 5.20 16.53; F83 3.06 8.33 16.33; H84 3.89 8.40 16.75", "the saddle": "Si34 2.71 8.17 12.47; Si37 5.41 5.40 12.31; Ge41 4.08 6.71 13.80; Ge48 1.37 4.00 13.78; Si49 2.30 5.33 15.55; Si50 6.00 7.69 14.88; F73 1.32 6.58 15.63; F81 1.92 4.37 16.75; F83 3.57 6.07 16.59; H84 4.01 6.47 15.66", "the path's end": "Si34 2.69 8.14 12.44; Si37 5.50 5.42 12.22; Ge41 4.20 6.75 13.68; Ge48 1.28 4.00 13.82; Si49 1.46 5.31 15.79; Si50 5.97 7.65 14.97; F73 -0.05 5.33 16.27; F81 2.34 4.74 16.95; F83 1.81 6.84 15.61; H84 3.52 5.62 14.47"}, "run_times": ["r²SCAN+rVV10 relaxation, with the learned potential PET-MAD choosing the steps, 8 runs (80 to 84 atoms): 37 to 117 s each on 16 vCPUs (AMD EPYC, Intel Xeon).", "r²SCAN+rVV10 single point, with a search for lower electronic states, 12 runs (80 to 84 atoms): 60 to 138 s each on 16 vCPUs (AMD EPYC, Intel Xeon).", "search for the lowest product with the learned potential PET-MAD and D3(BJ), 2 runs (82 to 84 atoms): 176 to 226 s each on 16 vCPUs (AMD EPYC).", "r²SCAN+rVV10 relaxation of a molecule in the DFT code, with the learned potential PET-MAD choosing the steps, 2 runs (2 atoms): 11 to 16 s each on 8 vCPUs (AMD EPYC).", "r²SCAN+rVV10 single point of a molecule in the DFT code, with a search for lower electronic states, 3 runs (2 atoms): 13 to 18 s each on 8 vCPUs (AMD EPYC).", "relaxations with the learned potential PET-MAD and D3(BJ) (82 atoms): 181 s on 8 vCPUs (AMD EPYC).", "search for the step's paths with the learned potential PET-MAD and D3(BJ) (84 atoms): 545 s on 16 vCPUs (Intel Xeon).", "starts for a second search with the learned potential PET-MAD and D3(BJ) (84 atoms): 276 s on 8 vCPUs (AMD EPYC).", "searches for saddles and their ends with a learned potential, and not DFT (84 atoms): 27 s on one shared H100.", "single points on a second search's paths with the learned potential PET-MAD and D3(BJ) (84 atoms): 37 s on 4 vCPUs (Intel Xeon).", "r²SCAN+rVV10 search for saddles and their ends in the DFT code, with the learned potential PET-MAD choosing the steps (84 atoms): 688 s on 16 vCPUs (AMD EPYC).", "first guesses at the step's saddles with the learned potential PET-MAD and D3(BJ) (84 atoms): 273 s on 16 vCPUs (AMD EPYC).", "relaxations with a learned potential, and not DFT (84 atoms): 71 s on one shared H100.", "checks of the proposed structures with the learned potential PET-MAD and D3(BJ) (84 atoms): 11 s on 8 vCPUs (Intel Xeon).", "rev-vdW-DF2 single point of a molecule in the DFT code, with a search for lower electronic states (2 atoms): 9 s on 8 vCPUs (AMD EPYC).", "RPBE single point of a molecule in the DFT code, with a search for lower electronic states (2 atoms): 6 s on 8 vCPUs (AMD EPYC).", "HSE06-D3(BJ) single point of a molecule in the DFT code, with a search for lower electronic states (2 atoms): 12 s on 8 vCPUs (AMD EPYC).", "ωB97M-V single point of a molecule in the DFT code, with a search for lower electronic states (2 atoms): 30 s on 8 vCPUs (AMD EPYC).", "rev-vdW-DF2 single point, with a search for lower electronic states (82 atoms): 59 s on 16 vCPUs (Intel Xeon).", "RPBE single point, with a search for lower electronic states (82 atoms): 53 s on 16 vCPUs (AMD EPYC).", "HSE06-D3(BJ) single point, with a search for lower electronic states (82 atoms): 14 s on one H200.", "ωB97M-V single point, with a search for lower electronic states (82 atoms): 35 s on one H200.", "rev-vdW-DF2 single points on 3 structures in the DFT code, with a search for lower electronic states (84 atoms): 192 s on 16 vCPUs (AMD EPYC).", "RPBE single points on 3 structures in the DFT code, with a search for lower electronic states (84 atoms): 116 s on 16 vCPUs (AMD EPYC).", "HSE06-D3(BJ) single points on 3 structures in the DFT code, with a search for lower electronic states (84 atoms): 47 s on one H200.", "ωB97M-V single points on 3 structures in the DFT code, with a search for lower electronic states (84 atoms): 108 s on one H200.", "r²SCAN+rVV10 single points on 3 structures in the DFT code, with a search for lower electronic states (84 atoms): 630 s on 16 vCPUs (Intel Xeon).", "r²SCAN+rVV10 force constants by finite differences in the DFT code, 4 runs (82 to 84 atoms): 449 to 755 s each on 16 vCPUs (AMD EPYC, Intel Xeon).", "r²SCAN+rVV10 force constants by finite differences in the DFT code (2 atoms): 25 s on 8 vCPUs (AMD EPYC).", "single points of a molecule or a capped cluster in HSE06-D3(BJ), ωB97M-V, r²SCAN+rVV10, in a triple-zeta basis, in the DFT code, 5 runs (2 to 22 atoms): 3 to 35 s each on 8 vCPUs (AMD EPYC).", "CCSD(T) of a molecule or a capped cluster in a triple-zeta basis, with MP2 in a quadruple-zeta one, in the DFT code, 4 runs (20 to 22 atoms): 48 to 247 s each on 32 vCPUs (AMD EPYC, Intel Xeon).", "CCSD(T) of a molecule or a capped cluster in a triple-zeta basis, with MP2 in a quadruple-zeta one, in the DFT code (2 atoms): 4 s on 8 vCPUs (AMD EPYC)."]}